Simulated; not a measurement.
{"formula": "Mg2TeSe", "space_group": "P3m1", "property": "refractive index and optical absorption", "method": {"name": "r²SCAN+rVV10 by independent particles, moved to HSE06's gap, without excitons, local fields, phonons or spin–orbit coupling", "program": "dft", "known_error": "In our tests on 54 crystals with direct gaps over 1.2 eV, it missed the refractive index measured below the gap by 3% on average, while Abbe numbers were about a quarter too high, and absorption near the edge was often only half the measured."}, "notes": ["If p, d or f levels of Te form a band edge, spin–orbit coupling mixes them, which can shrink the spread between polarisations.", "The onsets share the error of HSE06's gap. In our tests on 150 semiconductors to which it gave 1 to 4 eV, HSE06 missed the measured gap by 0.3 eV on average, and was up to about 1 eV too narrow in ionic ones.", "The remaining notes are on the crystal's structure and ground state.", "The gap in r²SCAN+rVV10 is typically 20 to 30% too narrow, by our tests.", "With spin–orbit coupling a gap in r²SCAN+rVV10 is usually too narrow, so it needn't be nearer the real one than the gap without."], "caution": "Some of these results are doubtful; see the notes after them.", "structure": {"cell": {"a": 4.38, "c": 7.116}, "sites": [["Mg", "1a", 0, 0, 0], ["Mg", "1b", "1/3", "2/3", 0.4598], ["Te", "1a", 0, 0, 0.6073], ["Se", "1b", "1/3", "2/3", 0.0989]], "relaxed_in": "r²SCAN+rVV10", "starting_structure": "a calculated one from the Alexandria database"}, "values": {"refractive_index_at_long_wavelengths": 2.2, "electronic_permittivity": 4.84, "refractive_index_at_589_nm": 2.31, "refractive_index_at_589_nm_by_polarisation": {"across c": 2.3, "along c": 2.34}, "birefringence_at_long_wavelengths": 0.028, "birefringence_at_589_nm": 0.039, "abbe_number": null, "onset_of_direct_absorption_at_1_per_μm_eV": 3.15, "onset_above_band_gap_eV": 0.48, "onset_of_direct_absorption_at_10_per_μm_eV": 4.43, "direct_absorption_at_589_nm_per_μm": 0, "efficiency_of_an_ideal_solar_cell_0.5_μm_thick_by_direct_absorption_percent": 4.6}, "ground_state": {"method": "r²SCAN+rVV10", "program": "dft", "energy_above_hull_meV_per_atom": 35, "magnetic_order": "none"}, "notes_on_the_results": {"notes": ["Every transition is moved up by 0.28 eV, which makes the least direct gap 2.67 eV, as in HSE06. That is also its band gap.", "The transition across r²SCAN+rVV10's least direct gap, at Γ, is allowed: its Kane energy 2|p|²/m is 1.27 eV, as a mean over polarisations (1.9 across c and 0.00 along c). That is summed over the 2 transitions within about 0.03 eV of the lowest.", "Direct absorption that is under 1 per μm, but can still matter in a thick piece, begins at the least direct gap of 2.67 eV.", "Some polarisation reaches 1 per μm at 3.14 eV, and at 3.68 eV all of them do, a spread of 0.54 eV. By axis, it is first reached at 3.68 eV across c and 3.14 eV along c.", "Up to 10 eV, the mean ε₂, smoothed, has a peak of 12 at 5.7 eV.", "The mean index rises by 0.0954 from 656 to 486 nm, for an Abbe number of 13.8, which doesn't count, since the crystal absorbs at or near those wavelengths.", "Sunlight (AM1.5G) offers 4.3 mA/cm² above the band gap of 2.67 eV, of which a film 500 nm thick on a mirror, with no reflection at its front, absorbs 2.1. With only the radiative loss of a perfect absorber with that gap, a film's efficiency would be 4.6%.", "Spin–orbit coupling, which is left out, narrows the least direct gap by 0.29 eV, and may move the onsets by as much.", "The remaining notes are on the crystal's structure and ground state.", "Another structure of this formula, one from Alexandria in space group I-42d, lies 12 meV per atom below the crystal."]}, "run_times": {"this_property": ["HSE06 single point (4 atoms, 108 k-points): 10 s on 16 vCPUs (AMD EPYC).", "r²SCAN+rVV10 single point with independent-particle optics, 2 runs (4 atoms, 196 k-points): 14 s (1 k-point for the optics, 9 empty bands) and 2.5 min (22 empty bands) on 4 vCPUs (AMD EPYC).", "Together these used 14 vCPU-minutes."]}}